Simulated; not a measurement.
{"formula": "GdGa2", "space_group": "P6/mmm", "property": "Bader charges", "method": {"name": "r²SCAN, with Bader's analysis of the density", "program": "our DFT code", "known_error": "In our tests on over 100 crystals, our DFT code's and VASP's mean charges of an element differed by 0.01 e in the median, and by about 0.3 e at most, in perchlorates, where our DFT code's match a calculation with all the electrons."}, "notes": ["A Bader charge is not an oxidation state: in a salt it's usually smaller, and in an alloy it also counts how the atoms share the space.", "Our own script averages the atoms' charges, and gives any maximum of the density on a bond between two like atoms of a non-metal or metalloid to those atoms.", "Electrons between the atoms, as in an electride, count as an atom's unless the density has a maximum there.", "The remaining notes are on the crystal's structure and ground state.", "r²SCAN can choose the wrong magnetic order in a metal."], "caution": "The crystal's structure or ground state is in some doubt; see the notes after the results.", "values": {"mean_charges_e": {"Gd": 1.51, "Ga": -0.75}, "mean_basin_volumes_Å3": {"Gd": 19.3, "Ga": 22.3}}, "structure": {"cell": {"a": 4.197, "c": 4.183}, "sites": [["Gd", "1a", 0, 0, 0], ["Ga", "2d", "1/3", "2/3", 0.5]], "relaxed_in": "r²SCAN", "starting_structure": "a measured one from the Crystallography Open Database"}, "ground_state": {"method": "r²SCAN", "program": "our DFT code", "energy_above_hull_meV_per_atom": 0, "magnetic_order": "antiferromagnetic"}, "notes_on_the_results": {"notes": ["The remaining notes are on the crystal's structure and ground state.", "Learned potentials relaxed some other structures of this formula and put them higher, and DFT didn't calculate them, so one may still be lower."]}, "run_times": {"this_property": ["Our DFT code, r²SCAN single point with Bader charges (6 atoms, 2,048 k-points, spin-polarised): 36 s on 16 vCPUs (AMD EPYC)."]}}